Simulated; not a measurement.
{"formula": "Cu2As4S3Cl2", "space_group": "P2_1/m", "property": "large polarons", "method": {"name": "r²SCAN+rVV10, by Fröhlich's model and Feynman's solution of it, from the band masses, the Born charges and the vibrations at Γ, with the response to a field in r²SCAN", "program": "dft", "known_error": "In our tests on six simple semiconductors and halides, the electrons' coupling lay within 20% of the value that follows from measurements in five (listed by Devreese, arXiv:cond-mat/0004497) and was half of it in CuCl (whose measured phonon we took from memory), and holes, edges of d or f bands and compounds of Pb, Bi or Po weren't tested."}, "notes": ["Spin–orbit coupling is left out. Where an edge is made of the levels of As, other than s levels, it can change that carrier's mass severalfold, and the other values change with the mass.", "Masses are in electron masses, at the polar phonons' energy from each band edge, and α is the Fröhlich coupling. The model leaves out short-range forces, which can trap a carrier whatever its α.", "Here k is in the reciprocal vectors of the cell that is given.", "The remaining notes are on the crystal's structure and ground state.", "r²SCAN binds monovalent Cu in halides too weakly against divalent Cu and the metal, by 0.3 to 0.5 eV for each Cu atom in our tests against measurement. So it makes the real CuCl, CuBr and CuI unstable, and halides with less Cu too stable.", "r²SCAN+rVV10 puts Cu's and Ag's filled d levels too high, so such a compound's gap is typically 0.6 to 1.1 eV too narrow, and can close."], "values": {"electron_frohlich_coupling": 1.18, "electron_polaron_binding_meV": 25, "electron_polaron_mass_m_e": 1.6, "hole_frohlich_coupling": 2.12, "hole_polaron_binding_meV": 46, "hole_polaron_mass_m_e": 6.4, "mean_longitudinal_polar_phonon_meV": 21}, "structure": {"cell": {"a": 6.144, "b": 6.897, "c": 11.793, "beta": 102.91}, "sites": [["Cu", "4f", 0.0573, 0.0321, 0.1901], ["As", "2e", 0.4931, 0.25, 0.898], ["As", "2e", 0.5784, 0.25, 0.5958], ["As", "4f", 0.2379, 0.0691, 0.6086], ["S", "2e", 0.7609, 0.25, 0.7866], ["S", "4f", 0.304, -0.0022, 0.8003], ["Cl", "2e", 0.1081, 0.25, 0.0507], ["Cl", "2e", 0.2093, 0.25, 0.3512]], "relaxed_in": "r²SCAN+rVV10", "starting_structure": "a calculated one from the Materials Project"}, "ground_state": {"method": "r²SCAN+rVV10", "program": "dft", "energy_above_hull_meV_per_atom": 33, "magnetic_order": "none"}, "notes_on_the_results": {"notes": ["ε∞ is 6.58 and ε₀ is 8.86, and 1/ε∞ − 1/ε₀, as a mean over directions, is 0.0387. The longitudinal polar modes that screen most lie between 13 and 34 meV.", "Electrons, at Γ: the conductivity mass is 1.3, and α uses ⟨√m⟩² = 1.4. Summed over the polar modes, α is 1.18, and with a mean phonon of 21 meV the length √(ħ/2mω) is 11.4 Å. The polaron is bound by 25.3 meV, and its mass is 1.6. With the band's anisotropy, the coupling is taken to add to the polaron's mass as α = 1.34 would in a round band. By direction and band, the masses run from about 0.69 to 3.0 or more, so one mass stands for them only roughly.", "Holes, at a point near k = (0.15, 0, 0.21): the conductivity mass is 4.1, and α uses ⟨√m⟩² = 4.5. Summed over the polar modes, α is 2.12, and with a mean phonon of 21 meV the length √(ħ/2mω) is 6.3 Å. The polaron is bound by 45.7 meV, and its mass is 6.4. At Γ the valence bands are within 0.02 eV of this edge, which a parabola with that conductivity mass wouldn't be, so the holes' values are rough."]}, "run_times": {"this_property": ["r²SCAN+rVV10 finite-difference Γ-point phonons with their ground state (22 atoms, 36 k-points): 8.5 min on 16 vCPUs (Intel Xeon).", "r²SCAN DFPT permittivity and Born charges with their ground state (22 atoms, 36 k-points, further k-points of its own for the field's response): 2.1 min on 16 vCPUs (Intel Xeon).", "r²SCAN+rVV10 single point with band energies, 2 runs (22 atoms, 24 k-points): 62 s (bands at 105 k-points) and 69 s (bands at 197 k-points) on 16 vCPUs (Intel Xeon).", "r²SCAN+rVV10 single point with band energies (22 atoms, 24 k-points, bands at 1 k-point): 38 s on 4 vCPUs (Intel Xeon).", "Together these used 3.5 vCPU-hours."]}}